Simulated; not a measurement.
{"formula": "C4H5N9Zn", "space_group": "P2_1/c", "property": "doping limits", "method": {"name": "r²SCAN+rVV10 supercells of the charged native defects, at one k-point, corrected for their size, and set against HSE06's band edges", "program": "VASP 6.6.1, with our DFT code for the band edges and the permittivity, and pydefect 0.10.1 for the correction", "known_error": "Where two crystals' limits differed by 0.75 eV or more, the one with the lower value had reached the higher measured carrier density in 26 of 26 p-type pairs, mostly against three oxides, and 36 of 47 n-type ones, and in wide gaps the limits can be too hopeful by 0.7 eV or more."}, "notes": ["A limit is the Fermi level at which the first of these native defects costs nothing, and says nothing of whether a dopant dissolves or is shallow.", "The remaining notes are on the crystal's structure and ground state.", "The gap in r²SCAN+rVV10 is typically 20 to 30% too narrow, by our tests."], "caution": "Some of these results are doubtful; see the notes after them.", "structure": {"cell": {"a": 7.669, "b": 13.681, "c": 10.192, "beta": 129.6}, "sites": [["Zn", "4e", 0.0185, 0.1363, 0.4586], ["C", "4e", 0.016, 0.7462, 0.7954], ["C", "4e", 0.2111, 0.6958, 0.8259], ["C", "4e", 0.4375, 0.571, 0.3167], ["C", "4e", 0.4578, 0.6633, 0.4025], ["N", "4e", 0.0784, 0.2287, 0.634], ["N", "4e", 0.0969, 0.1818, 0.3172], ["N", "4e", 0.246, 0.5472, 0.1635], ["N", "4e", 0.2548, 0.2085, 0.2075], ["N", "4e", 0.2819, 0.0418, 0.6305], ["N", "4e", 0.2647, 0.1548, 0.316], ["N", "4e", 0.3088, 0.7383, 0.2748], ["N", "4e", 0.4104, 0.5002, 0.6224], ["N", "4e", 0.4871, 0.0699, 0.7587], ["H", "4e", 0.1506, 0.6304, 0.7458], ["H", "4e", 0.3324, 0.671, 0.9583], ["H", "4e", 0.3954, 0.721, 0.7493], ["H", "4e", 0.3651, 0.1854, 0.0093], ["H", "4e", 0.4034, 0.6481, 0.477]], "relaxed_in": "r²SCAN+rVV10", "starting_structure": "a measured one from the Crystallography Open Database"}, "values": {"host_band_gap_eV": 5.62, "p_type_limit_above_valence_band_eV": null, "n_type_limit_below_conduction_band_eV": null, "growth_for_these_limits": "the only one that competing phases leave", "are_only_lower_bounds": true}, "ground_state": {"method": "r²SCAN+rVV10", "program": "our DFT code", "energy_above_hull_meV_per_atom": 242, "magnetic_order": "none"}, "notes_on_the_results": {"notes": ["The limits are from vacancies of Zn, C, N and H; the vacancy of a whole C₄N₉H₅ group; interstitial Zn, C, N and H; the antisites Zn on C, Zn on N, Zn on H, C on Zn, C on N, C on H, N on Zn, N on C, N on H, H on Zn, H on C and H on N. Of the sites of C, N and H, only three each were calculated. Net charges are in brackets, with any spin. The elements' usual charges are no guide here, so each is taken with its electrons paired at growing charges of both signs, up to one that is too great for it, and beyond 4 only as far as its ions' full charges lead. Unpaired electrons are tried where one of those states has a level for them. A listed state needn't be the defect's stable one anywhere in the gap, and at a high charge may include carriers that the host traps beside it. A defect that rebuilds its bonds in a way that wasn't calculated may cost less, which would make a limit too hopeful. No group was calculated as an interstitial. The supercell has 152 atoms, and its images lie 10.2 Å apart. There, at one mean-value k-point, away from Γ, VASP relaxed 386 defect structures with PBEsol, and then, with r²SCAN+rVV10, each defect's best at each charge that it held. A relaxation stops, often at its first step in the second functional, once it is predicted to gain under 4 meV more in the first or 8 meV in the second, and that gain is counted. One that runs out of steps may have up to 50 meV left. The size correction (after Kumagai and Oba) uses a static permittivity of 3.1 to 3.7 by axis.", "Aligned by the mean electrostatic potential, HSE06's valence-band top lies 0.75 eV below r²SCAN+rVV10's, and its conduction-band bottom 0.57 eV above r²SCAN+rVV10's, whose gap is 4.31 eV with the supercell's settings. HSE06 can make a gap this wide too narrow, and both limits too hopeful. In our tests the limits were up to 0.7 eV too hopeful in main-group oxides and nitrides, and the gaps fell shortest in salts, while those of titanates and a tantalate were about right. The chemical potentials are bounded by the crystal's competing phases, calculated in our DFT code with r²SCAN+rVV10 at 0 K, and by H₂ and N₂ at 1000 K and 1 bar, with free energies from CODATA and the NIST-JANAF tables. Any lower form of its own formula is ignored. These energies put the crystal 236 meV per atom above its competing phases of other formulas, so it is taken as level with them, which narrows the chemical potentials' range or fixes them. No growth is in equilibrium with so unstable a crystal. Its own atoms' chemical potentials are on average 0.24 eV higher than those that are used, and one element's may be many times that, which could shift a limit either way.", "p-type limit: not settled, since a calculation gave no energy for the C vacancy (2+), interstitial Zn (4+), interstitial C (2+), Zn on C (2+), Zn on N (3+), C on Zn (4+), C on H (3+), N on Zn (3+), H on Zn (+), H on C (3+) and H on N (2+), which might pin first. The structures that did settle put it at 2.53 eV or more, counted from the valence-band top into the gap. With the Fermi level at that value, the C₄N₉H₅ vacancy (+, spin 1/2) costs nothing. This is with chemical potentials, counted from the elements at 0 K, of −0.66 eV for Zn, 0.00 eV for C, 0.00 eV for N and −0.58 eV for H, in equilibrium with elemental C, solid C₃H₆N₆ and solid ZnCN₂ from the Materials Project. By these energies the crystal can't form from H₂ and N₂ at 1000 K and 1 bar (−0.71 eV for H and −1.03 eV for N).", "In that growth, with the Fermi level at the valence-band top, the formation energies, in the order in which the donors would pin it, are −2.53 eV for the C₄N₉H₅ vacancy (+, spin 1/2), −2.10 eV for H on C (+), −3.63 eV for the C₄N₉H₅ vacancy (2+), −1.67 eV for interstitial H (+), −1.12 eV for Zn on H (+), −1.10 eV for the H vacancy (+), −0.92 eV for N on C (+), 0.09 eV for Zn on N (+), 1.23 eV for the N vacancy (+), 2.69 eV for C on Zn (2+), 1.49 eV for interstitial N (+), 1.60 eV for N on H (+, spin 1/2), 1.64 eV for C on H (+) and 4.56 eV for C on Zn (+, spin 1/2). For interstitial Zn (2+), a lower form of interstitial N (+), Zn on H (2+), C on N (+) and N on Zn (+) there is only a rough estimate from PBEsol, by which each would pin the Fermi level later. Around the C₄N₉H₅ vacancy (+, spin 1/2), its nearest Zn (at first 2.16 Å away) moves about 0.15 Å outwards, counted from where the group's middle was.", "n-type limit: not settled, since the C₄N₉H₅ vacancy (−, spin 1/2) distorts the whole cell, and the run that would show whether the perfect crystal gains by that didn't settle. Taken as they are, the energies put it at 0.98 eV, counted from the conduction-band bottom into the gap. That can't be trusted, since this defect's energy may include a gain that is the crystal's own. Besides, a calculation gave no energy for C on Zn (4−) and N on Zn (3−), which might pin first. This is in the same growth.", "In that growth, with the Fermi level at the conduction-band bottom, the formation energies, in the order in which the acceptors would pin it, are −0.98 eV for the C₄N₉H₅ vacancy (−, spin 1/2), −0.61 eV for C on N (−), −1.13 eV for the C₄N₉H₅ vacancy (2−), −0.53 eV for the H vacancy (−), −0.42 eV for the N vacancy (−), −0.82 eV for the Zn vacancy (2−), −0.24 eV for H on Zn (−), −0.16 eV for H on N (−, spin 1/2), 0.15 eV for H on C (−), 0.44 eV for H on N (2−), 0.66 eV for Zn on C (2−), 0.41 eV for interstitial H (−), 1.00 eV for the C vacancy (2−), 0.64 eV for N on C (−), 1.79 eV for N on H (2−), 2.02 eV for Zn on N (2−, spin 1/2), 3.13 eV for Zn on N (3−), 1.08 eV for Zn on N (−), 1.15 eV for interstitial N (−), 1.43 eV for Zn on H (−), 3.14 eV for interstitial C (2−), 1.63 eV for N on H (−, spin 1/2), 1.65 eV for C on H (−), 2.78 eV for interstitial C (−, spin 1/2) and 3.57 eV for N on Zn (−). Where a defect costs more at a greater charge, by these energies it never takes that charge with the Fermi level in the gap. For interstitial N (3−), C on Zn (2−) and a lower form of C on H (−) there is only a rough estimate from PBEsol, by which each would pin the Fermi level later. Around the C₄N₉H₅ vacancy (−, spin 1/2), one Zn atom nearby moves 1.4 Å.", "The Zn vacancy (2+), the C vacancy (4+), the N vacancy (3+), the N vacancy (2+), the H vacancy (3+), the H vacancy (2+), the C₄N₉H₅ vacancy (4+), the C₄N₉H₅ vacancy (3+), interstitial C (4+), interstitial N (3+), interstitial H (3+), interstitial H (2+), Zn on C (4+), Zn on N (5+), Zn on H (3+), C on N (3+), N on C (3+), N on H (2+), H on Zn (3+), H on Zn (2+) and H on N (4+) are left out, since each doesn't hold that charge here, and takes electrons from the valence band or from distant atoms. The Zn vacancy (4−), the Zn vacancy (3−), the C vacancy (4−), the C vacancy (3−), the N vacancy (3−), the N vacancy (2−), the H vacancy (3−), the H vacancy (2−), the C₄N₉H₅ vacancy (4−), the C₄N₉H₅ vacancy (3−), interstitial Zn (2−), interstitial Zn (−), interstitial C (4−), interstitial C (3−), interstitial H (3−), interstitial H (2−), Zn on C (4−), Zn on C (3−), Zn on H (3−), Zn on H (2−), C on N (3−), C on N (2−), C on H (3−), C on H (2−), N on Zn (5−), N on Zn (4−), N on C (3−), N on C (2−), N on H (4−), N on H (3−), H on Zn (3−), H on Zn (2−), H on C (3−), H on C (2−), H on N (4−) and H on N (3−) are left out, since each doesn't hold that charge here, and gives electrons to the conduction band or to distant atoms. The Zn vacancy (+), the C vacancy (3+), interstitial C (3+), interstitial N (2+), Zn on C (3+), Zn on N (4+), C on N (2+), N on C (2+), H on N (3+), the Zn vacancy (−), the C vacancy (−) and Zn on C (−) are left out, since each gave no energy, so a limit may in truth lie deeper in the gap. Whether a defect holds a charge was tested only in PBEsol or r²SCAN, so a state that is left out might be held with the Fermi level between r²SCAN's band edge and HSE06's. One of the runs for each of the C vacancy (4+), the N vacancy (3+), the H vacancy (3+), interstitial Zn (2+), interstitial C (4+), interstitial N (+), interstitial N (3+), interstitial H (3+), Zn on C (4+), Zn on N (5+), Zn on H (3+), C on Zn (2+), C on N (+), C on N (3+), C on H (+), N on Zn (+), N on C (3+), N on H (2+), H on C (+), H on N (4+), the C vacancy (2−), the C vacancy (4−), interstitial C (2−), interstitial C (4−), interstitial N (−), Zn on C (2−), Zn on C (4−), Zn on N (3−), C on Zn (2−), C on H (−), C on H (3−), N on Zn (−), N on Zn (5−), N on C (−), N on C (3−), N on H (2−), N on H (4−), H on Zn (3−), H on C (3−) and H on N (2−) gave no usable energy, so a cheaper form may have been missed.", "The remaining notes are on the crystal's structure and ground state.", "Its volume ends 7% smaller than in the measured structure from which it began. The calculation leaves out thermal and zero-point expansion."]}, "run_times": {"this_property": ["Our DFT code, r²SCAN single point, 2 runs (76 atoms): 13 s (12 k-points) and 20 s (48 k-points) on 16 vCPUs (AMD EPYC).", "Our DFT code, r²SCAN single point with band energies, 3 runs (76 atoms): from 16 s (12 k-points, bands at 14 k-points) to 40 s (12 k-points, bands at 74 k-points) on 16 vCPUs (AMD EPYC), summing to 74 s.", "Our DFT code, HSE06 single point (76 atoms, 8 k-points): 3.3 min on 32 vCPUs (AMD EPYC).", "Our DFT code, r²SCAN DFPT Γ-point phonons, permittivity and Born charges with their ground state (76 atoms, 12 k-points, further k-points of its own for the field's response): 4.5 min on 16 vCPUs (AMD EPYC).", "pydefect, finite-size charge corrections, 267 runs: 2 to 5 s each on 4 vCPUs, summing to 12 min.", "Our DFT code, r²SCAN DFPT permittivity and Born charges with their ground state (76 atoms, 12 k-points, further k-points of its own for the field's response): 36 s on 16 vCPUs (Intel Xeon).", "Our DFT code, RPA@r²SCAN dielectric matrix at one q-point with its ground state (76 atoms, 1 k-point, 3,437 empty bands, 100 eV screening cutoff): 5.1 min on 16 vCPUs (Intel Xeon).", "Our DFT code, DD-RSH-CAM single point (76 atoms, 8 k-points): 3.6 min on 32 vCPUs (Intel Xeon).", "Our DFT code, DD-RSH-CAM's screened stand-in single point with band energies (76 atoms, 8 k-points, bands at 1 k-point): 4.0 min on 32 vCPUs (Intel Xeon).", "Its runs, timed or not, include those on the perfect crystal, and any on an element, but not those behind its hull of competing phases."]}}